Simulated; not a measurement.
{"formula": "K3NdHo2Te6", "space_group": "C2/m", "property": "band gap", "method": {"name": "HSE06, without phonons or spin–orbit coupling, but for the values that name the coupling", "program": "our DFT code", "known_error": "In our tests on six semiconductors with 4f electrons in the core, HSE06's gap was narrower than the measured one, mostly an edge of absorption, by 0.35 eV on average and by up to 0.6."}, "notes": ["HSE06's band edges were sought on its k-mesh, at points where the ground state's bands lie at or near their edges, and where its own levels pointed to a narrower gap. So a place that symmetry doesn't fix is usually taken from those bands, and is only rough.", "Real 4f levels can lie within the gap, and absorb light below it.", "Coordinates of k are in the reciprocal axes of the conventional cell.", "The remaining notes are on the crystal's structure and ground state.", "Nd and Ho are calculated as trivalent, with their 4f electrons held in the core, so those moments and levels are left out. Their PAW files are pslibrary's, regenerated with an added f projector that was set by agreement with VASP.", "The ground state's values with spin–orbit coupling are our DFT code's without it, plus the changes that VASP finds in r²SCAN, since our DFT code can't add it with our PAW files that hold 4f electrons in the core."], "caution": "The crystal's structure or ground state is in some doubt; see the notes after the results.", "values": {"band_gap_eV": 1.9, "gap_type": "indirect", "valence_top_at": "Γ", "conduction_bottom_at": "zone-boundary point k = (0, 1, 0)", "least_direct_gap_eV": 2.55, "least_direct_gap_at": "near k = (0, 0.84, 0)", "band_gap_with_spin_orbit_eV": 1.6, "least_direct_gap_with_spin_orbit_eV": 2.42}, "structure": {"cell": {"a": 7.769, "b": 13.456, "c": 8.507, "beta": 107.74}, "sites": [["K", "2a", 0, 0, 0], ["K", "4g", 0, 0.3363, 0], ["Nd", "2d", 0, 0.5, 0.5], ["Ho", "4h", 0, 0.1671, 0.5], ["Te", "4i", 0.2286, 0, 0.7122], ["Te", "8j", 0.2423, 0.329, 0.7134]], "relaxed_in": "r²SCAN+rVV10", "starting_structure": "a calculated one from the Alexandria database"}, "ground_state": {"method": "r²SCAN+rVV10", "program": "our DFT code", "energy_above_hull_meV_per_atom": 3, "band_gap_eV": 1.54, "band_gap_with_spin_orbit_eV": 1.24, "magnetic_order_without_4f_moments": "none"}, "notes_on_the_results": {"notes": ["The gap with spin–orbit coupling is HSE06's, less the 0.30 eV that the coupling takes from the gap in VASP's r²SCAN on this structure. That is only an estimate, and may be too wide, since VASP's band edges weren't searched for. The least direct gap with it is estimated in the same way. The coupling can't be added in our DFT code, since our PAW files with 4f electrons in the core are only scalar-relativistic.", "The remaining notes are on the crystal's structure and ground state.", "The ground state's band edges weren't searched for again with spin–orbit coupling, so its gap with that may be too wide."]}, "run_times": {"this_property": ["Our DFT code, HSE06 single point with band energies (12 atoms, 3×3×3 k-mesh, bands at 8 k-points): 5.8 min on 16 vCPUs (Intel Xeon)."]}}